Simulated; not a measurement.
{"formula": "LiPb(CO3)2", "space_group": "R-3", "property": "magnetic ground state among collinear orders", "method": {"name": "r²SCAN", "program": "dft", "known_error": "On insulators without a U in our tests, it told rightly whether a magnet has a net moment or is an antiferromagnet in 124 of 135, missed measured ordered moments by 0.4 μB on average, and gave an order to 9 of 22 that really have none. Its competing phases and elements may have used any of our builds. Put on one zero, their energies agreed within 0.13 meV per atom in nine of ten, but about one magnetic run in fifty ended in another state."}, "notes": ["The moments are spins alone, and a site's is that within a sphere whose radius is about 0.4 of its atom's shortest bond.", "The values leave out spin–orbit coupling."], "caution": "Some of these results are doubtful; see the notes after them.", "values": {"magnetic_order": "antiferromagnetic", "kind_of_order_is_decided_in_this_method": true, "net_moment_μB_per_formula_unit": 0.0, "site_moments_μB": {"Pb": [0.14, -0.14], "O": [0.09, -0.09]}, "list_of_orders": [{"order": "the ground state's order (spins opposed in none of the O–O pairs at 2.96 Å, all at 3.05 Å and all at 3.09 Å)", "energy_meV_per_magnetic_atom": -0.3}, {"order": "parallel spins", "energy_meV_per_magnetic_atom": 0}, {"order": "spins opposed in all of the O–O pairs at 2.96 Å and none at 3.09 Å", "energy_meV_per_magnetic_atom": 1.8}, {"order": "spins opposed in all of the O–O pairs at 2.96 Å and all at 3.09 Å", "energy_meV_per_magnetic_atom": 2.0}]}, "structure": {"cell": {"a": 4.905, "c": 15.847}, "sites": [["Li", "3a", 0, 0, 0], ["Pb", "3b", 0, 0, 0.5], ["C", "6c", 0, 0, 0.254], ["O", "18f", 0.042, 0.2803, 0.7464]], "relaxed_in": "r²SCAN", "starting_structure": "a calculated one from the Alexandria database"}, "ground_state": {"method": "r²SCAN", "program": "dft", "energy_above_hull_meV_per_atom": 49}, "notes_on_the_results": {"notes": ["By their coarse meshes of k-points, the list's energies can be several meV off.", "Spins are parallel out to 2.96 Å, and opposed in all of the O–O pairs at 3.05 Å and in all at 3.09 Å. Each spin is spread over several atoms or lies between them. The spin density's absolute value adds up to 1.10 μB per formula unit, and the moments within atomic spheres, without their signs, to 0.68. The state that counts as parallel spins has a net moment of 1.00 μB per formula unit.", "This is the lowest state found from nine collinear starts. The list's distances and energies, per Pb or O atom, are from rougher runs with fewer k-points, on the structure relaxed from parallel spins. With the full k-points, and relaxed only where that promised a gain, this state lies 0.3 meV per Pb or O atom below parallel spins. Relaxing this order promised next to no gain, so its structure is the one to which the parallel start relaxed. The list leaves out the starts that lost their opposed spins, or that were compared only on other k-points.", "In r²SCAN, a gap as narrow as this crystal's is often half the real one, or less.", "By the formula's charges, its Pb has a partly filled s shell, so in the real crystal those ions may split into two valences, and have no moments. In our tests the lowest forms of BaBiO₃, SrBiO₃ and BiO₂ had two Bi sites and no moments."]}}